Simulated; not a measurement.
{"formula": "CoSO4", "space_group": "F-43m", "property": "relaxed structure and formation energy", "method": {"name": "r²SCAN+U (U = 2.3 eV on Co)", "program": "dft", "known_error": "On oxides and halides with a U in our tests, it missed measured formation enthalpies by 0.03 eV per atom and volumes by 1% on average. Its competing phases and elements may have used any of our builds. Put on one zero, their energies agreed within 0.13 meV per atom in nine of ten, but about one magnetic run in fifty ended in another state."}, "notes": ["A learned potential took the relaxation's first steps, and DFT finished it. No distortion of lower symmetry was looked for, except any that an order of spins or orbitals brings, so the crystal may be unstable against one.", "The hull is built from a list of measured and predicted phases of these elements, in the same method. Most of those were relaxed by a learned potential and then loosely by DFT, which in a few left the potential's cell as it was.", "The energies of the metals with a U, and of O₂, F₂ and Cl₂, each have a shift that is fitted to measured formation enthalpies.", "The formation energy is relative to Co's fitted energy, orthorhombic S₈ and O₂'s fitted energy.", "Its gap is called direct or indirect in the zone of the magnetic cell, which is twice as large as the crystal's primitive cell and folds its bands.", "In our tests on oxides, the gap in r²SCAN with a U missed measured ones by 0.5 eV on average, and was about as often too wide as too narrow.", "r²SCAN+U can choose the wrong magnetic order, or give one to a crystal that really has none."], "caution": "Some of these results are doubtful; see the notes after them.", "values": {"formation_energy_eV_per_atom": -1.422, "energy_above_hull_meV_per_atom": 131, "band_gap_eV": 3.6, "gap_is_direct": false, "least_direct_gap_eV": 3.72, "density_g_per_cm3": 2.12, "volume_Å3_per_atom": 20.22, "magnetic_order": "antiferromagnetic", "kind_of_order_is_decided_in_this_method": true, "net_moment_μB_per_formula_unit": 0.0, "dimensions_of_bonding": 3, "is_polar": false, "nearest_neighbours_Å": {"S–O": 1.46, "Co–O": 1.94}, "neighbours": {"Co": "4 O at 1.94 Å [CoO₄ tetrahedron]", "S": "4 O at 1.46 Å", "O": "1 S at 1.46 Å and 1 Co at 1.94 Å (S–O–Co 180°)"}, "lowest_mixture_of_other_formulas": [{"formula": "CoS2O7", "space_group": "P-1", "share_of_atoms": 0.833, "formation_energy_eV_per_atom": -1.473, "structure_is_from": "our own calculations"}, {"formula": "CoO", "space_group": "P6_3mc", "share_of_atoms": 0.167, "formation_energy_eV_per_atom": -1.233, "structure_is_from": "the Materials Project"}], "energy_above_that_mixture_meV_per_atom": 10}, "measured": ["Measured on CoSO4 (phase not stated): density 3.71 g/cm³ (given as specific gravity).", "Measured on CoSO4 (phase not stated): density 3.71 g/cm³ (298 K, relative to water at 25 C).", "Measured on CoSO4 (phase not stated): formation enthalpy -216.6 kcal/mol (298 K).", "Measured on CoSO4 (phase not stated): formation enthalpy -888.3 kJ/mol (298 K).", "Measured on CoSO4 (Pnma): volume 11.45 Å³/atom (diffraction)."], "structure": {"cell": {"a": 7.859}, "sites": [["Co", "4a", 0, 0, 0], ["S", "4c", 0.25, 0.25, 0.25], ["O", "16e", 0.1424, 0.1424, 0.1424]], "relaxed_in": "r²SCAN+U (U = 2.3 eV on Co)", "before_relaxation": {"source": "a calculated one from the Open Quantum Materials Database", "space_group": "F-43m", "cell": {"a": 7.767}, "sites": [["Co", "4a", 0, 0, 0], ["S", "4c", 0.25, 0.25, 0.25], ["O", "16e", 0.1413, 0.1413, 0.1413]]}}, "notes_on_the_results": {"notes": ["Through its 4 O, Co shares corners with 4 S. Through its 4 O, S shares corners with 4 Co.", "The crystal lies 131 meV per atom above another structure of this formula, one from the Materials Project in space group Cmcm. That structure has a formation energy of −1.553 eV per atom and 11.2 Å³ per atom, and is listed with 12 atoms in its primitive cell. On its own mesh of k-points, that structure's gap is 3.7 eV in r²SCAN+U (a full calculation may find another magnetic order, and a gap that differs by about 1 eV). The Materials Project or the COD lists a sample in that space group.", "The CoO in the mixture lies 4 meV per atom below its usual form, which is in space group Fm-3m (COD 1533087).", "Occupations of the d shells' natural orbitals, out of 1 for each spin, with U = 2.3 eV on Co: Co, majority 1.00 × 2, 0.99 × 3 and minority 1.00 × 2, 0.07 × 3.", "The electrons with a U may settle in several states, and this is the lowest that a search found in this cell."]}, "run_times": {"relaxation_and_ground_state": ["The learned potential PET-OMat, first guess at the structure, which DFT may not use (6 atoms): 13 s on 4 vCPUs (AMD EPYC).", "r²SCAN+U single point, 11 runs (spin-polarised): from 4 s (12 atoms, 36 k-points, light settings) to 13 s (12 atoms, 216 k-points) on 4 vCPUs, summing to 82 s.", "r²SCAN+U search for the lowest filling of the orbitals, 2 runs (spin-polarised, light settings): 3 s (12 atoms, 18 k-points) and 8 s (6 atoms, 3×3×3 k-mesh) on 4 vCPUs.", "r²SCAN+U relaxation (6 atoms, 4×4×4 k-mesh, spin-polarised, 5 steps): 8 s on 4 vCPUs (Intel Xeon).", "r²SCAN+U single point (6 atoms, 4×4×4 k-mesh, light settings): 4 s on 4 vCPUs (Intel Xeon).", "r²SCAN+U single point with band energies, 2 runs (12 atoms, 216 k-points, spin-polarised): 12 s (bands at 9 k-points) and 24 s (bands at 48 k-points) on 16 vCPUs (Intel Xeon).", "Together these used 17 vCPU-minutes."]}}